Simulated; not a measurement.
{"material": "amorphous SiO₂/largely crystalline HfO₂ with an oxide layer of 50% Ga and 50% Zr", "family": "dipole layers between amorphous silica and largely crystalline hafnia", "design": {"dopant": "Zr", "codopant": "Ga", "share": 50}, "added_cations_1e14_per_cm2": {"Ga": 3.63, "Zr": 3.63}, "method": "Learned potentials made this structure. NEP89 quenched the two films, and PET-MAD relaxed them, and then, with every mass set to 25 u, melted the middle of the stack at 5000 K, held it at 3200 K for 4.5 ps, cooled it to 1400 K in 9 ps and then to 100 K, and relaxed it. r²SCAN at 500 eV (PAW, Γ point, dipole correction) then relaxed it for up to 12 steps, towards 0.12 eV/Å. Atoms tagged 0 stayed where the potentials put them, and those tagged 2 moved as one body. The undoped stacks' and crystalline oxides' values were calculated beforehand in the DFT code, with the same PAW files. A threshold shift is the vacuum step of a blank, which is the same stack with a layer of HfO₂, less this stack's.", "check_against_measurements": "This method missed its check: for six elements, differences between mean shifts were 0.32 V off, where 0.25 was allowed and predicting no change gives 0.44. That supports a large change's direction, and not its size. The other quantities are unchecked. No measured shift was compared for Ga. No measured shift was compared for Zr.", "limits": "There is no silicon channel, gate metal or fixed charge, and the layer was put at the interface by hand. The potentials have no explicit long-range electrostatics. PET-MAD's energies favour large dipoles more than r²SCAN's do, so it probably exaggerates differences between layers. The slab's free faces can set its gap. The melt's height is fixed by an assumed volume for each oxide, which the added thickness mostly repeats.", "note": "This is one small glass. Its step scatters from glass to glass by 0.6 to 1.2 V, depending on the layer, so only the mean of many is a prediction. A state's shares are as the DFT code divides it among the atoms, and another division would give other shares.", "zero_of_the_shifts": "The blank only adds HfO₂ to HfO₂, which should shift nothing, yet its vacuum step lies 0.26 ± 0.05 V from that of the stack with no layer, for an unknown cause. So the zero of these shifts is unsure by about that much, and those from the blank were mostly more negative than the measured ones.", "threshold_shift_of_all_cells_V": {"mean": 0.006, "standard_error": 0.062, "cells": 125, "mean_from_the_stack_with_no_layer": 0.278}, "r2SCAN": {"vacuum_step_hafnia_less_silica_eV": -2.42, "slab_gap_eV": 3.851, "highest_filled_state_shares": {"Si": 0.01, "O": 0.94, "Hf": 0.0, "Ga": 0.05, "Zr": 0.0}, "lowest_empty_state_shares": {"Si": 0.0, "O": 0.38, "Hf": 0.61, "Ga": 0.0, "Zr": 0.01}, "threshold_shift_V": 0.819, "largest_force_left_eV_per_angstrom": 0.108, "dopants": {"Ga": {"effective_coordination_number": 4.22, "oxygen_bond_angstrom": 1.88, "share_of_its_oxygens_on_Si": 0.29, "share_of_its_oxygens_on_Hf": 0.65}, "Zr": {"effective_coordination_number": 5.2, "oxygen_bond_angstrom": 2.071, "share_of_its_oxygens_on_Si": 0.53, "share_of_its_oxygens_on_Hf": 0.47}}, "Si_O_Si_bridges": 41, "oxygens_on_one_Si": 14, "O_O_bonds": 0}, "structure_from_the_learned_potentials": {"cell_angstrom": [10.5, 10.5, 29.0], "elements": "Si Si Si Si O Si O O O O O O O O Si O Si O O O O Si Si O Si O Si Si O Si O Si O O Si O O Si Si O Si O O O Si O Si O O O O O O O O Si O O O Si O O O O O O Si O O O Si O O O O Hf Hf Hf O O Hf O Hf O Hf O O Hf O O Hf Hf O O Hf Hf O O Hf Hf O O O O Hf O O Hf O Hf O O Hf O O O O O O O Hf O O O O Hf Hf O O O O O Hf Hf O O O O O O O O Hf Hf Ga O O Zr O Zr O O O Ga O O O Zr O O Zr O Ga O O Ga", "tags": "1011010101001010100110011001000000101001000111001101111100101101010111101222222221111221111221211111112211122121212122121112112122111222121222221111111111111111111111", "positions_angstrom": [[7.447, 8.894, 15.651], [0.029, 0.477, 6.427], [5.541, 3.189, 12.3], [1.196, 0.932, 13.014], [0.359, 4.674, 5.788], [8.175, 2.718, 11.533], [9.82, 3.483, 7.81], [5.78, 10.245, 10.149], [0.684, 6.24, 7.998], [8.84, 9.672, 15.258], [0.181, 1.954, 5.776], [3.672, 9.9, 8.08], [9.549, 7.545, 10.304], [10.15, 7.222, 5.799], [4.41, 3.993, 9.706], [7.643, 7.976, 5.877], [10.218, 6.32, 9.379], [6.54, 6.491, 7.675], [8.519, 3.264, 5.507], [1.466, 1.177, 11.444], [10.116, 8.664, 12.516], [5.299, 6.483, 8.687], [2.772, 0.63, 7.478], [4.529, 4.129, 13.115], [7.268, 10.241, 10.842], [7.267, 3.893, 7.73], [9.726, 9.904, 8.948], [2.032, 5.279, 11.205], [4.418, 3.445, 8.179], [9.18, 8.419, 6.304], [9.658, 9.838, 5.628], [4.358, 3.107, 6.608], [4.987, 6.878, 5.596], [2.139, 1.494, 8.706], [8.586, 6.404, 14.447], [1.559, 10.446, 6.636], [4.542, 8.287, 13.515], [0.732, 6.16, 6.368], [6.57, 6.749, 6.087], [4.988, 7.954, 9.388], [3.713, 6.039, 6.259], [9.44, 8.628, 7.923], [3.912, 6.239, 7.863], [4.892, 2.887, 10.815], [1.89, 0.434, 10.054], [2.748, 6.608, 11.78], [8.556, 4.02, 8.684], [9.779, 0.637, 7.872], [5.859, 1.975, 13.356], [8.575, 6.602, 12.805], [2.232, 6.563, 5.866], [9.374, 2.99, 12.586], [5.436, 5.284, 9.76], [7.597, 8.87, 11.7], [8.521, 3.097, 10.0], [8.921, 7.873, 11.787], [7.074, 5.351, 5.436], [8.817, 5.601, 9.007], [7.405, 7.39, 15.039], [9.993, 3.36, 6.199], [0.625, 5.572, 10.471], [2.001, 10.238, 13.822], [3.708, 4.437, 5.911], [0.652, 9.918, 9.708], [3.584, 1.677, 6.519], [1.719, 4.325, 12.465], [7.146, 3.866, 6.105], [2.942, 4.496, 10.112], [3.197, 10.018, 10.458], [8.388, 10.18, 9.713], [4.45, 9.492, 9.514], [5.812, 2.971, 5.875], [9.772, 8.45, 18.983], [0.645, 6.642, 23.511], [7.648, 6.641, 23.504], [4.148, 0.022, 22.033], [5.897, 2.687, 23.134], [7.647, 0.024, 22.035], [5.897, 4.158, 21.741], [9.4, 6.686, 21.548], [9.396, 2.686, 23.14], [7.592, 0.283, 19.87], [4.152, 9.596, 18.163], [0.299, 2.007, 16.025], [2.382, 6.615, 19.228], [5.899, 6.685, 21.548], [9.398, 4.158, 21.749], [2.293, 1.773, 19.509], [4.926, 7.872, 18.55], [4.096, 5.6, 19.895], [6.069, 1.512, 15.2], [7.648, 5.272, 22.03], [7.643, 3.834, 23.561], [0.69, 0.289, 19.895], [0.648, 5.274, 22.036], [7.622, 4.082, 17.028], [9.425, 0.339, 17.972], [2.498, 8.682, 19.129], [9.47, 1.714, 19.444], [0.834, 9.388, 18.179], [8.968, 5.348, 17.695], [3.03, 2.99, 16.108], [2.394, 1.438, 21.551], [2.396, 9.41, 21.75], [2.228, 0.997, 15.774], [2.742, 5.452, 17.546], [9.964, 7.056, 15.066], [0.645, 0.024, 22.036], [5.899, 1.435, 21.55], [5.97, 6.442, 19.421], [2.394, 6.689, 21.552], [4.147, 0.882, 15.018], [4.147, 5.273, 22.032], [4.133, 2.813, 18.952], [4.149, 6.639, 23.506], [6.008, 5.122, 17.787], [9.396, 9.409, 21.744], [4.148, 3.832, 23.559], [4.207, 0.364, 19.904], [5.898, 9.407, 21.744], [5.912, 1.56, 19.326], [8.195, 2.149, 15.666], [7.668, 5.296, 19.992], [0.647, 1.392, 23.511], [5.603, 0.573, 17.701], [9.253, 6.452, 19.354], [2.397, 2.686, 23.136], [10.218, 0.692, 13.631], [7.646, 9.083, 23.561], [0.644, 9.084, 23.562], [0.662, 5.773, 19.874], [0.614, 2.791, 19.259], [4.18, 4.057, 17.372], [2.396, 7.937, 23.138], [4.148, 9.081, 23.56], [0.648, 3.835, 23.564], [1.784, 7.743, 14.527], [7.648, 1.392, 23.51], [7.528, 7.726, 19.582], [4.146, 1.39, 23.505], [2.397, 4.159, 21.747], [9.397, 1.438, 21.554], [5.898, 7.935, 23.134], [9.396, 7.936, 23.134], [8.095, 9.296, 18.786], [7.014, 3.765, 11.992], [7.602, 1.167, 11.57], [2.795, 3.959, 14.071], [3.18, 5.77, 14.874], [9.906, 3.139, 14.487], [5.78, 3.186, 16.275], [6.287, 9.901, 15.062], [1.084, 7.37, 17.581], [9.48, 0.716, 16.144], [8.42, 4.826, 14.992], [0.728, 9.972, 16.218], [1.738, 2.175, 13.929], [1.374, 6.286, 15.884], [3.439, 9.356, 16.335], [2.382, 0.652, 17.87], [0.227, 9.042, 14.31], [7.734, 2.673, 18.626], [4.387, 9.506, 14.759], [7.298, 8.906, 17.223], [0.76, 4.539, 15.024], [3.204, 7.128, 13.438]]}, "structure_after_r2SCAN": {"cell_angstrom": [10.5, 10.5, 29.0], "elements": "Si Si Si Si O Si O O O O O O O O Si O Si O O O O Si Si O Si O Si Si O Si O Si O O Si O O Si Si O Si O O O Si O Si O O O O O O O O Si O O O Si O O O O O O Si O O O Si O O O O Hf Hf Hf O O Hf O Hf O Hf O O Hf O O Hf Hf O O Hf Hf O O Hf Hf O O O O Hf O O Hf O Hf O O Hf O O O O O O O Hf O O O O Hf Hf O O O O O Hf Hf O O O O O O O O Hf Hf Ga O O Zr O Zr O O O Ga O O O Zr O O Zr O Ga O O Ga", "tags": "1011010101001010100110011001000000101001000111001101111100101101010111101222222221111221111221211111112211122121212122121112112122111222121222221111111111111111111111", "positions_angstrom": [[7.077, 9.151, 15.423], [0.029, 0.477, 6.427], [5.422, 3.237, 12.262], [1.032, 1.104, 12.893], [0.359, 4.674, 5.788], [8.055, 2.762, 11.503], [9.82, 3.483, 7.81], [5.752, 10.297, 10.06], [0.684, 6.24, 7.998], [8.472, 9.931, 15.01], [0.181, 1.954, 5.776], [3.672, 9.9, 8.08], [9.433, 7.606, 10.206], [10.15, 7.222, 5.799], [4.352, 4.034, 9.675], [7.643, 7.976, 5.877], [10.18, 6.38, 9.334], [6.54, 6.491, 7.675], [8.519, 3.264, 5.507], [1.451, 1.303, 11.358], [10.017, 8.644, 12.404], [5.299, 6.483, 8.687], [2.772, 0.63, 7.478], [4.423, 4.178, 13.103], [7.216, 10.301, 10.782], [7.267, 3.893, 7.73], [9.726, 9.904, 8.948], [2.006, 5.386, 11.116], [4.418, 3.445, 8.179], [9.18, 8.419, 6.304], [9.658, 9.838, 5.628], [4.358, 3.107, 6.608], [4.987, 6.878, 5.596], [2.139, 1.494, 8.706], [8.312, 6.643, 14.327], [1.559, 10.446, 6.636], [4.256, 8.565, 13.413], [0.732, 6.16, 6.368], [6.57, 6.749, 6.087], [4.978, 7.958, 9.392], [3.713, 6.039, 6.259], [9.44, 8.628, 7.923], [3.912, 6.239, 7.863], [4.755, 2.916, 10.8], [1.88, 0.455, 10.034], [2.74, 6.703, 11.686], [8.556, 4.02, 8.684], [9.779, 0.637, 7.872], [5.747, 2.013, 13.28], [8.381, 6.67, 12.688], [2.232, 6.563, 5.866], [9.248, 3.067, 12.555], [5.415, 5.288, 9.765], [7.487, 8.927, 11.641], [8.48, 3.106, 9.993], [8.792, 7.917, 11.674], [7.074, 5.351, 5.436], [8.817, 5.601, 9.007], [7.1, 7.637, 14.818], [9.993, 3.36, 6.199], [0.573, 5.71, 10.474], [1.88, 10.451, 13.751], [3.708, 4.437, 5.911], [0.651, 9.919, 9.715], [3.584, 1.677, 6.519], [1.669, 4.426, 12.364], [7.146, 3.866, 6.105], [2.881, 4.582, 10.018], [3.182, 10.039, 10.461], [8.401, 10.234, 9.72], [4.426, 9.493, 9.507], [5.812, 2.971, 5.875], [9.39, 8.743, 18.81], [0.235, 6.978, 23.307], [7.238, 6.978, 23.3], [3.738, 0.359, 21.829], [5.487, 3.024, 22.93], [7.238, 0.361, 21.831], [5.487, 4.494, 21.537], [8.99, 7.022, 21.344], [8.987, 3.023, 22.936], [7.185, 0.587, 19.674], [3.759, 9.924, 17.969], [-0.091, 2.243, 15.881], [1.979, 6.944, 19.04], [5.489, 7.022, 21.344], [8.988, 4.494, 21.546], [1.893, 2.123, 19.322], [4.518, 8.181, 18.283], [3.704, 5.926, 19.697], [5.757, 1.708, 15.172], [7.238, 5.609, 21.827], [7.234, 4.171, 23.357], [0.271, 0.618, 19.712], [0.238, 5.611, 21.832], [7.231, 4.365, 16.851], [9.013, 0.61, 17.788], [2.119, 9.001, 18.961], [9.081, 2.01, 19.243], [0.447, 9.676, 18.009], [8.581, 5.623, 17.532], [2.628, 3.242, 16.091], [1.984, 1.774, 21.347], [1.986, 9.747, 21.546], [1.904, 1.278, 15.69], [2.369, 5.763, 17.387], [9.675, 7.301, 14.962], [0.236, 0.361, 21.832], [5.489, 1.771, 21.347], [5.57, 6.785, 19.205], [1.984, 7.025, 21.349], [3.793, 1.34, 14.804], [3.738, 5.61, 21.828], [3.752, 3.135, 18.808], [3.739, 6.976, 23.302], [5.638, 5.456, 17.596], [8.986, 9.746, 21.541], [3.738, 4.169, 23.355], [3.842, 0.664, 19.705], [5.488, 9.743, 21.54], [5.528, 1.886, 19.134], [7.825, 2.426, 15.588], [7.251, 5.628, 19.798], [0.237, 1.728, 23.307], [5.237, 0.894, 17.495], [8.853, 6.763, 19.157], [1.987, 3.023, 22.932], [10.066, 0.654, 13.365], [7.236, 9.42, 23.357], [0.234, 9.421, 23.358], [0.26, 6.086, 19.685], [0.21, 3.105, 19.043], [3.83, 4.387, 17.231], [1.986, 8.273, 22.934], [3.738, 9.418, 23.356], [0.238, 4.171, 23.36], [1.575, 7.936, 14.4], [7.238, 1.728, 23.306], [7.126, 8.06, 19.395], [3.737, 1.727, 23.301], [1.988, 4.496, 21.543], [8.987, 1.774, 21.35], [5.488, 8.272, 22.93], [8.986, 8.272, 22.93], [7.72, 9.611, 18.573], [6.891, 3.818, 11.936], [7.498, 1.22, 11.533], [2.657, 4.066, 13.985], [2.975, 5.91, 14.765], [9.622, 3.47, 14.435], [5.391, 3.469, 16.153], [5.869, 10.139, 14.929], [0.73, 7.674, 17.404], [9.102, 0.933, 15.946], [8.115, 5.077, 14.887], [0.344, 10.246, 16.064], [1.369, 2.387, 13.847], [1.111, 6.517, 15.741], [3.051, 9.844, 16.13], [1.974, 0.934, 17.755], [-0.017, 9.238, 14.166], [7.331, 2.975, 18.473], [3.862, 9.933, 14.43], [6.982, 9.141, 17.006], [0.504, 4.802, 14.881], [3.039, 7.284, 13.353]]}, "run_times": ["melt and quench of 2 cells with the learned potential PET-MAD, 64 runs (166 atoms): 2,154 to 4,766 s each on 4 vCPUs (AMD EPYC, Intel Xeon).", "r²SCAN relaxation, 128 runs (166 atoms): 99 to 749 s each on 16 vCPUs (AMD EPYC, Intel Xeon).", "HSE06 single point, 4 runs (166 atoms): 464 to 892 s each on 16 vCPUs (AMD EPYC, Intel Xeon)."]}